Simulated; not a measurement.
{"film": "amorphous In–Zn oxide (In:Zn = 1:2)", "defect": "one added H", "method": "Plane-wave PAW DFT in VASP 6.6.1, with the potentials In_d, Ga_d_GW, Zn, O and H, at 450 eV, in a periodic amorphous cell of about 72 metal atoms, made self-consistent at the one k-point (¼, ¼, ¼). Each run begins with a rough one in PBEsol, which in a charged cell gives a BRMIX warning, as it starts from neutral atoms. Every run is a single point at a structure that r²SCAN relaxed in our DFT code, in a cell that a learned potential had quenched. A defect's structure is a minimum from a search about one site. It needn't be the lowest there, nor its charge the stable one. The cell has one defect for about 100 O, and a uniform background cancels any charge. Its O are matched to the perfect film's by the least movement, which also names any vacant site, and a distance from the defect is from the nearest of that site and its H. r²SCAN and LAK are meta-GGAs, and HSE06 is a screened hybrid. A shift is a core electron's binding energy, as XPS sees it, less its element's mean in the perfect cell. An initial-state shift has no hole, and is that of the depth of r²SCAN's 1s level, for the metals too. A shift with the hole comes from the cost in total energy of taking an electron from one atom's O 1s, In 3d, Ga 2p or Zn 2p shell and out of the cell, while the valence electrons relax, without spin, and the atoms and the other core electrons are held. That cost less the 1s level's depth is set against its mean over eight O, or two atoms of that metal, drawn at random from the perfect cell, and the difference is added to the initial-state shift. A defect's cell is aligned with the perfect one on the levels of the half of the atoms that lie furthest from the defect. The atoms described are any hydroxyl's O, the nearest metal to any H on metal and, where electrons are trapped, the nearby metal or pair of metals whose spheres gain most s electrons in r²SCAN. Beside an H, those must also match the metals that hold the electrons in our DFT code. If that leaves no O or no metal, the most changed one is added, which is that within 4 Å whose 1s level the defect moves most, up or down. In, Ga and Zn count as bonded to O within 2.65, 2.35 and 2.5 Å, and to H within 2.45, 2.2 and 2.25, and H to O within 1.3.", "film's_making": "The film is modelled by 7 cubic, periodic and stoichiometric cells of 156 atoms, with no surface and no hydrogen of their own. A learned potential cooled each from a melt, at 10 K/ps from 1,900 to 700 K, at no pressure. 1 more of this film's cells was dropped for beginning to crystallise. r²SCAN relaxed the cells to zero pressure, though a cube keeps a shear stress of about 1 GPa, and aged them: it put a vacancy (neutral, and +2) or a proton at each O, or a hydride beside each metal atom, relaxed, undid that and relaxed again, and kept any form that was over 0.04 eV lower with no O–O or metal–metal bond. A wider search can still find lower ones. A sputtered or ALD film isn't made so, and its structure may differ.", "known_errors": "An initial-state shift can have the wrong sign beside a defect: in our first 450 or so defects, r²SCAN's hole added 0.4 to 1.0 eV at a hydroxyl, and took 0.3 to 1.0 eV from a metal with trapped electrons, 0.2 ± 0.1 from a hydride's metal and 0.1 ± 0.2 from an O beside a vacancy. Beside a charged defect that was alone, with no free carriers, the shifts would be roughly 0.2 eV higher for each positive charge and lower for each negative one, which can be 100% of them, and that isn't added. The few drawn atoms leave the zero of the shifts with a hole unsure by about 0.04 eV, or 8% of a shift of 0.5 eV. In five defects' cells, a cutoff of 600 eV or four k-points moved r²SCAN's shifts by at most 0.01 eV, or 2% of their mean size. Between gases, such shifts were within about 5% of those of PySCF with all electrons, though each metal had only two or three gases. No larger cell was tried, and no second code has repeated a film.", "lab_check": "Against hydroxyls' measured O 1s shifts in eight crystalline hydroxides and oxyhydroxides, r²SCAN's were 14% (0.16 eV) off on average, mostly too small, which passes our bar of 25%. LAK's and HSE06's were 12% off. In amorphous InGaZnO₄, ZnGa₂O₄ and ZnAl₂O₄, seven separations of O 1s from a metal's line, less the same in that metal's own oxide, were 92% (0.23 eV) off in r²SCAN, which misses that bar, though the sources themselves scatter by 0.1 to 0.3 eV. The shifts of metal–metal bonds in GaSe and InSe had the right sign and were 33% too small, but are too few for a test. No shift at a vacancy or a hydride was checked.", "series": "XPS shifts: added H atoms in amorphous In–Zn oxide (In:Zn = 1:2)", "cell": {"name": "cell 4, site 146", "atoms_with_no_defect": "In24 Zn48 O84", "side_Å": 12.48, "film's_density_g/cm³": 6.17}, "charge": "+1", "hydrogen_is": "a hydroxyl", "atoms_within_4_Å_of_the_defect_or_described_below,_by_their_numbers_in_this_cell,_xyz_in_Å": "H 156: 0.00 0.00 0.00; O 154: -0.87 0.46 0.03; O 142: 1.66 -0.80 -0.42; Zn 41: -1.85 -0.69 -1.44; Zn 27: 2.23 1.03 0.00; Zn 60: -0.52 2.53 0.36; In 13: -2.13 -0.72 1.58; O 146: -0.39 -1.38 2.37; O 127: 1.96 0.54 1.93; Zn 51: 1.20 -2.58 -0.97; O 77: -0.73 -2.57 -1.44; O 126: 1.37 2.71 -0.25; In 17: 2.60 -1.44 1.40; Zn 66: 0.62 -0.06 3.24; O 116: -2.93 -1.68 -0.08; O 72: -0.46 2.04 -2.83; O 75: -1.37 -0.89 -3.40; O 82: -2.91 1.15 2.16; Zn 52: -2.34 2.31 -2.09; Zn 35: -0.02 0.35 -3.90; Zn 24: 0.95 3.18 -2.11; O 98: -3.35 0.63 -2.01; O 130: -2.19 3.30 -0.30", "atoms": [{"line": "O 1s of atom 154", "is": "a hydroxyl's O", "neighbours_(and_how_many_O_each_metal_has)": "Zn at 2.11 Å (5 O), Zn at 2.13 Å (4 O), In at 2.32 Å (5 O); H at 0.989 Å", "from_the_defect_Å": 0.99, "in_the_perfect_film": "Zn at 2.01 Å (4 O), Zn at 2.04 Å (5 O), Zn at 2.09 Å (4 O), In at 2.21 Å (5 O)", "moved_from_there_Å": 0.13, "initial-state_shift_in_r²SCAN_eV": 0.72, "of_which_the_change_from_the_perfect_film_eV": 0.85, "shift_with_the_hole_eV": {"r²SCAN": 1.41, "LAK": 1.56, "HSE06": 1.42}}, {"line": "Zn 2p of atom 27", "is": "the most changed metal within 4 Å", "neighbours": "O at 1.91, 1.96, 2.01 and 2.01 Å; nearest metal In at 2.86 Å", "from_the_defect_Å": 2.46, "in_the_perfect_film": "O at 1.93, 1.97, 2.01 and 2.01 Å; nearest metal Zn at 2.67 Å", "moved_from_there_Å": 1.14, "initial-state_shift_in_r²SCAN_eV": 0.03, "of_which_the_change_from_the_perfect_film_eV": 0.25, "shift_with_the_hole_eV": {"r²SCAN": 0.1, "LAK": 0.08, "HSE06": 0.11}}], "other_atoms_within_4_Å": {"columns": "the atom (and its neighbours), its distance from the defect in Å, its initial-state shift in r²SCAN, and the change in that from the perfect film, in eV", "rows": ["O 142 (InZn2, was In2Zn2) 1.89 -0.20 -0.31", "Zn 41 (5 O) 2.45 -0.06 0.05", "Zn 60 (4 O) 2.61 0.18 0.15", "In 13 (5 O) 2.75 0.06 0.12", "O 146 (In2Zn) 2.76 0.02 0.10", "O 127 (InZn3) 2.81 -0.17 -0.10", "Zn 51 (4 O) 3.00 0.01 -0.17", "O 77 (In2Zn2) 3.04 0.12 0.02", "O 126 (InZn3) 3.04 0.41 0.21", "In 17 (5 O) 3.28 -0.15 -0.17", "Zn 66 (4 O) 3.30 -0.40 0.04", "O 116 (In2Zn2) 3.38 0.14 0.04", "O 72 (Zn4) 3.52 0.17 0.07", "O 75 (In2Zn2) 3.77 0.36 0.03", "O 82 (InZn3) 3.80 0.44 0.02", "Zn 52 (4 O) 3.90 -0.10 -0.03", "Zn 35 (4 O) 3.92 0.16 0.08", "Zn 24 (4 O) 3.93 -0.09 0.10", "O 98 (InZn3) 3.96 -0.12 0.07", "O 130 (InZn3) 3.97 0.03 0.02"]}, "initial-state_shifts_in_r²SCAN_of_the_cell's_83_O_other_than_a_hydroxyl's": {"mean_change_from_the_perfect_film_of_the_11_within_4_Å_eV": 0.02, "greatest_eV": {"here": 0.58, "at_the_same_sites_in_the_perfect_film": 0.56}, "number_over_+0.8_eV": {"here": 0, "at_the_same_sites_in_the_perfect_film": 0}}, "rough_addition_to_the_shifts_beside_the_defect_if_it_were_alone,_with_no_background_or_free_carriers,_as_a_point_charge_in_the_film's_calculated_static_permittivity_eV": 0.19, "mean_seconds_for_one_hole_on_16_vCPUs,_with_the_last_two_starting_from_r²SCAN's_orbitals": {"the start in PBEsol": 188, "r²SCAN": 344, "LAK": 332, "HSE06": 1664}, "run_times": ["r²SCAN ground state, with core levels and field gradients, in VASP, 2 runs (156 to 157 atoms): 591 to 675 s each on 16 vCPUs (AMD EPYC).", "single points with a core hole in r²SCAN, then LAK, then HSE06, in VASP, 2 runs (157 atoms): 2,037 to 3,025 s each on 16 vCPUs (AMD EPYC).", "LAK ground state, with core levels and field gradients, in VASP (157 atoms): 738 s on 16 vCPUs (AMD EPYC).", "HSE06 ground state, with core levels and field gradients, in VASP (157 atoms): 2,534 s on 16 vCPUs (Intel Xeon)."]}